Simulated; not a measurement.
{"formula": "Zr4C2BiAs", "space_group": "P-6m2", "property": "relaxed structure and formation energy", "method": {"name": "r²SCAN", "program": "dft", "known_error": "On compounds other than oxides and halides in our tests, it missed measured formation enthalpies by 0.06 eV per atom and volumes by 1.6% on average. Its competing phases and elements may have used any of our builds. Put on one zero, their energies agreed within 0.13 meV per atom in nine of ten, but about one magnetic run in fifty ended in another state."}, "notes": ["A learned potential took the relaxation's first steps, and DFT finished it. No distortion of lower symmetry was looked for, except any that an order of spins or orbitals brings, so the crystal may be unstable against one.", "The values with spin–orbit coupling rest on a further run, with no atom moved. All the others leave it out.", "The hull is built from a list of measured and predicted phases of these elements, in the same method. Most of those were relaxed by a learned potential and then loosely by DFT, which in a few left the potential's cell as it was.", "In our tests the cohesive energies of 22 transition metals missed by 0.4 eV per atom on average, and a compound carries its elements' errors in proportion.", "Without spin–orbit coupling, which lowers free atoms of Tl, Pb, Bi and Po, the cohesive energy is too high.", "The states at the Fermi level are averaged over about 0.1 eV.", "A label such as Zr1 counts that element's sites, in the structure's order.", "Our list of phases has no other structure of this formula, so none was compared."], "values": {"formation_energy_eV_per_atom": -0.953, "energy_above_hull_meV_per_atom": 37, "cohesive_energy_eV_per_atom": 6.35, "band_gap_eV": 0.0, "states_at_fermi_level_per_eV_per_atom": 0.48, "unenhanced_sommerfeld_coefficient_mJ_per_K2_per_mol_of_atoms": 1.12, "density_g_per_cm3": 7.92, "volume_Å3_per_atom": 17.64, "magnetic_order": "none", "formation_energy_with_spin_orbit_eV_per_atom": -0.946, "band_gap_with_spin_orbit_eV": 0.0, "states_at_fermi_level_with_spin_orbit_per_eV_per_atom": 0.48, "dimensions_of_bonding": 3, "is_polar": false, "nearest_neighbours_Å": {"Zr–C": 2.33, "Zr–As": 2.75, "Zr–Bi": 3.15}, "neighbours": {"Zr1": "3 C at 2.37 Å, 3 As at 2.75 Å and 10 Zr (3 at 3.17, 6 at 3.47 and 1 at 3.77 Å) [ZrC₃As₃ octahedron, angles 78 to 94°]", "Zr2": "3 C at 2.33 Å, 3 Bi at 3.15 Å and 9 Zr (3 at 3.17 and 6 at 3.47 Å)", "C": "6 Zr (3 at 2.33 and 3 at 2.37 Å)", "Bi": "6 Zr at 3.15 Å and 6 Bi at 3.47 Å [anticuboctahedron]", "As": "6 Zr at 2.75 Å"}, "lowest_mixture_of_other_formulas": [{"formula": "Zr6C4As", "space_group": "Cmcm", "share_of_atoms": 0.458, "formation_energy_eV_per_atom": -1.064, "structure_is_by_analogy": true}, {"formula": "Zr3C2Bi2", "space_group": "R-3m", "share_of_atoms": 0.292, "formation_energy_eV_per_atom": -0.788, "structure_is_from": "our own calculations"}, {"formula": "Zr2BiAs", "space_group": "P6_3/mmc", "share_of_atoms": 0.167, "formation_energy_eV_per_atom": -0.968, "structure_is_from": "OQMD"}, {"formula": "ZrAs", "space_group": "P6_3/mmc", "share_of_atoms": 0.083, "formation_energy_eV_per_atom": -1.332, "structure_is_from": "the Materials Project"}], "energy_above_that_mixture_meV_per_atom": 37}, "structure": {"cell": {"a": 3.468, "c": 13.545}, "sites": [["Zr", "2g", 0, 0, 0.3607], ["Zr", "2h", "1/3", "2/3", 0.1793], ["C", "2i", "2/3", "1/3", 0.2673], ["Bi", "1a", 0, 0, 0], ["As", "1d", "1/3", "2/3", 0.5]], "relaxed_in": "r²SCAN", "before_relaxation": {"source": "a calculated one from the Open Quantum Materials Database", "space_group": "P-6m2", "cell": {"a": 3.465, "c": 13.684}, "sites": [["Zr", "2g", 0, 0, 0.3591], ["Zr", "2h", "1/3", "2/3", 0.1788], ["C", "2i", "2/3", "1/3", 0.2665], ["Bi", "1a", 0, 0, 0], ["As", "1d", "1/3", "2/3", 0.5]]}}, "notes_on_the_results": {"notes": ["Through its 3 C and 3 As, Zr1 shares a face with 1 Zr, edges with 9 Zr, and corners with 9 Zr (Zr–C/As–Zr 137 to 178°). Through its 3 C, Zr2 shares edges with 3 Zr, and corners with 9 Zr (Zr–C–Zr 96 to 178°). That count leaves out Bi.", "The formation energy is relative to ω-Zr (lower in r²SCAN than its usual form), graphite, rhombohedral Bi and black As (not its usual form).", "No lower state came from starting with parallel spins."]}, "run_times": {"relaxation_and_ground_state": ["The learned potential PET-MAD, first guess at the structure, which DFT may not use (8 atoms): 12 s on 4 vCPUs (AMD EPYC).", "r²SCAN single point, 5 runs (8 atoms): from 9 s (300 k-points, light settings) to 22 s (784 k-points) on 4 vCPUs (AMD EPYC), summing to 74 s.", "r²SCAN relaxation (8 atoms, 363 k-points, 5 steps): 20 s on 4 vCPUs (AMD EPYC).", "r²SCAN single point with band energies (8 atoms, 363 k-points, bands at 144 k-points): 27 s on 4 vCPUs (AMD EPYC).", "r²SCAN single point with density of states (8 atoms, 243 k-points, 1,944-point k-mesh for the density of states): 17 s on 4 vCPUs (AMD EPYC).", "r²SCAN+SOC single point with density of states (8 atoms, 243 k-points, 1,944-point k-mesh for the density of states): 23 s on 16 vCPUs (AMD EPYC).", "Together these used 16 vCPU-minutes."]}}